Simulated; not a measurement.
{"formula": "TaMoAu", "space_group": "P2_1/m", "property": "relaxed structure and formation energy", "method": {"name": "r²SCAN", "program": "our DFT code", "known_error": "On alloys and other crystals with few anions or none in our tests, it missed measured formation enthalpies by 0.05 eV per atom and volumes by 1.5% on average. Its competing phases and elements may have used any of our builds. Put on one zero, their energies agreed within 0.13 meV per atom in nine of ten, but about one magnetic run in fifty ended in another state."}, "notes": ["A learned potential took the relaxation's first steps, and DFT finished it. No distortion of lower symmetry was looked for, except any that an order of spins or orbitals brings, so the crystal may be unstable against one.", "The values with spin–orbit coupling rest on a further run, with no atom moved. All the others leave it out. In our tests on six compounds, our DFT code and VASP differed by 0.01 eV per atom on average in the coupling's effect on the formation energy.", "The hull is built from a list of measured and predicted phases of these elements, in the same method. Most of those were relaxed by a learned potential and then loosely by DFT, which in a few left the potential's cell as it was.", "In our tests the cohesive energies of 22 transition metals missed by 0.4 eV per atom on average, and a compound carries its elements' errors in proportion.", "The states at the Fermi level are averaged over about 0.1 eV.", "The formation energy is relative to bcc Ta, bcc Mo and fcc Au.", "Our list of phases has no other structure of this formula, so none was compared."], "structure": {"cell": {"a": 3.308, "b": 3.311, "c": 9.253, "beta": 90.96}, "sites": [["Ta", "2e", 0.2378, 0.25, 0.2486], ["Mo", "2e", 0.2403, 0.25, 0.9175], ["Au", "2e", 0.2541, 0.25, 0.5867]], "relaxed_in": "r²SCAN", "before_relaxation": {"source": "a calculated one from the Alexandria database", "space_group": "P2_1/m", "cell": {"a": 3.33, "b": 3.325, "c": 9.328, "beta": 90.8}, "sites": [["Ta", "2e", 0.2395, 0.25, 0.2458], ["Mo", "2e", 0.2388, 0.25, 0.9171], ["Au", "2e", 0.2535, 0.25, 0.5876]]}}, "values": {"formation_energy_eV_per_atom": -0.078, "energy_above_hull_meV_per_atom": 66, "cohesive_energy_eV_per_atom": 5.75, "band_gap_eV": 0.0, "states_at_fermi_level_per_eV_per_atom": 0.65, "unenhanced_sommerfeld_coefficient_mJ_per_K2_per_mol_of_atoms": 1.53, "density_g_per_cm3": 15.53, "volume_Å3_per_atom": 16.89, "magnetic_order": "none", "formation_energy_with_spin_orbit_eV_per_atom": -0.104, "band_gap_with_spin_orbit_eV": 0.0, "states_at_fermi_level_with_spin_orbit_per_eV_per_atom": 0.65, "dimensions_of_bonding": 3, "is_polar": false, "nearest_neighbours_Å": {"Ta–Mo": 2.74, "Ta–Au": 2.79}, "neighbours": {"Ta": "5 Mo (2 at 2.74, 2 at 2.86 and 1 at 3.06 Å), 5 Au (4 at 2.79 and 1 at 3.13 Å) and 4 Ta at 3.31 Å", "Mo": "5 Ta (2 at 2.74, 2 at 2.86 and 1 at 3.06 Å), 8 Mo (2 at 2.77, 2 at 2.82 and 4 at 3.31 Å) and 1 Au at 3.06 Å", "Au": "5 Ta (4 at 2.79 and 1 at 3.13 Å), 8 Au (4 at 2.84 and 4 at 3.31 Å) and 1 Mo at 3.06 Å"}, "lowest_mixture_of_other_formulas": [{"formula": "Ta2Mo3", "space_group": "I4/mmm", "share_of_atoms": 0.556, "formation_energy_eV_per_atom": -0.199, "structure_is_from": "Alexandria"}, {"formula": "TaAu4", "space_group": "I4/mmm", "share_of_atoms": 0.389, "formation_energy_eV_per_atom": -0.062, "structure_is_from": "Alexandria"}, {"formula": "Ta3Au2", "space_group": "I4/mmm", "share_of_atoms": 0.056, "formation_energy_eV_per_atom": -0.172, "structure_is_by_analogy": true}], "energy_above_that_mixture_meV_per_atom": 66}, "notes_on_the_results": {"notes": ["No lower state came from starting with parallel or opposed spins."]}, "run_times": {"relaxation_and_ground_state": ["The learned potential PET-MAD, first guess at the structure, which DFT may not use (6 atoms): 12 s on 4 vCPUs (AMD EPYC).", "Our DFT code, r²SCAN single point, 9 runs (6 atoms): from 10 s (336 k-points, light settings) to 29 s (324 k-points, spin-polarised, light settings) on 4 vCPUs (Intel Xeon), summing to 2.9 min.", "Our DFT code, r²SCAN single point, 4 runs (12 atoms, spin-polarised, light settings): from 5 s to 16 s (both of those: 168 k-points) on 16 vCPUs, summing to 36 s.", "Our DFT code, r²SCAN relaxation, 2 runs (6 atoms): 8 s (378 k-points, 8 steps) and 10 s (864 k-points, 6 steps) on 16 vCPUs.", "Our DFT code, r²SCAN single point with band energies (6 atoms, 432 k-points, bands at 557 k-points): 22 s on 16 vCPUs (Intel Xeon).", "Our DFT code, r²SCAN single point with density of states (6 atoms, 168 k-points, 1,344-point k-mesh for the density of states): 8 s on 16 vCPUs (AMD EPYC).", "Our DFT code, r²SCAN+SOC single point with density of states (6 atoms, 168 k-points, 1,344-point k-mesh for the density of states): 20 s on 16 vCPUs (AMD EPYC).", "Together these used 40 vCPU-minutes."]}}